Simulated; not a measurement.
{"formula": "La2NiPt3P4", "space_group": "P-4m2", "property": "plasma frequency and Fermi velocity", "method": {"name": "r²SCAN", "program": "The DFT code and BoltzTraP2 26.3.1", "known_error": "In our tests on 28 metals, its plasma frequencies missed the measured ones by 13% in the median and were mostly too high, most of all in the magnets Fe and FeSn, at 1.7 and 2.6 times the measured."}, "notes": ["BoltzTraP2 interpolated the bands from 1903 irreducible k-points. The sums over the Fermi surface are at 300 K, without spin–orbit coupling. The plasma frequency is Drude's, unscreened. All electrons are taken to have one mean free path λ, which isn't calculated. Correlations that make electrons heavier are left out."], "structure": {"cell": {"a": 4.3, "c": 9.474}, "sites": [["La", "2g", 0, 0.5, 0.2483], ["Ni", "1a", 0, 0, 0], ["Pt", "1b", 0.5, 0.5, 0], ["Pt", "2g", 0, 0.5, 0.6144], ["P", "1c", 0.5, 0.5, 0.5], ["P", "1d", 0, 0, 0.5], ["P", "2g", 0, 0.5, 0.8746]], "relaxed_in": "r²SCAN", "starting_structure": "a calculated one from the Alexandria database"}, "values": {"plasma_frequency_eV": 3.73, "rms_fermi_velocity_1e5_m_per_s": 5.65, "resistivity_times_mean_free_path_1e-16_ohm_m2": 20.8, "lowest_plasma_frequency_eV": 2.57, "highest_plasma_frequency_eV": 4.2, "resistivity_times_mean_free_path_along_best_axis_1e-16_ohm_m2": 16.2, "resistivity_times_mean_free_path_along_worst_axis_1e-16_ohm_m2": 48.5}, "ground_state": {"method": "r²SCAN", "program": "dft", "energy_above_hull_meV_per_atom": 95, "magnetic_order": "none"}, "notes_on_the_results": {"notes": ["The plasma frequency is 4.20 eV in the ab plane and 2.57 along c, with a root mean square of 3.73. On their own k-mesh, these sums have 0.29 states per eV and atom at the Fermi level.", "The resistivity times λ is 16.2 × 10⁻¹⁶ Ω m² in the ab plane and 48.5 along c, with a harmonic mean of 20.8."]}, "run_times": {"this_property": ["r²SCAN single point with band energies (10 atoms, 294 k-points, bands at 56 k-points): 28 s on 4 vCPUs (AMD EPYC).", "r²SCAN single point with band energies, 9 runs (10 atoms, 294 k-points): from 12 s (bands at 126 k-points) to 33 s (bands at 752 k-points) on 16 vCPUs (AMD EPYC), summing to 3.6 min.", "BoltzTraP2, band interpolation and Boltzmann transport, 5 runs (10 atoms): from 4 s (5 bands, 56 irreducible k-points) to 31 s (6 bands, 1,903 irreducible k-points) on 4 vCPUs (AMD EPYC), summing to 54 s.", "Together these used 63 vCPU-minutes."]}}